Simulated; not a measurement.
{"formula": "Ca4Ta2O9", "space_group": "P6_3/m", "property": "elastic stiffness", "method": {"name": "r²SCAN, from the stresses under strains of about 1% with the atoms relaxed, at 0 K", "program": "dft", "known_error": "In our tests of r²SCAN on semiconductors and insulators without moments, the bulk modulus was typically 6% from the measured one (167 crystals), and the shear modulus 4%, mostly too high (57)."}, "notes": ["The constants are the independent ones, in Voigt's notation, with x along a and y in the plane of a and b.", "The first three moduli are a polycrystal's, as Hill's means of Reuss's and Voigt's bounds, and they give the sound speeds and the Debye temperature. The hydrostatic bulk modulus is a single crystal's, in the limit of zero pressure. The minimum conductivity is Cahill's estimate of what vibrations alone would carry in the same solid fully disordered, at high temperature, and isn't the crystal's.", "An elastically stable crystal can still have unstable vibrations.", "The values leave out spin–orbit coupling.", "The remaining notes are on the crystal's structure and ground state.", "In a wide-gap oxide of Ti, V, Nb, Ta, Mo or W, the gap in r²SCAN is typically 0 to 15% below the measured edge of absorption, by our tests."], "caution": "The crystal's structure or ground state is in some doubt; see the notes after the results.", "values": {"bulk_modulus_GPa": 108, "shear_modulus_GPa": 52.7, "young_modulus_GPa": 136, "poisson_ratio": 0.29, "elastically_stable": true, "elastic_constants_GPa": {"C11": 222, "C12": 105, "C13": 59.4, "C33": 132, "C44": 46.2}, "density_g_per_cm3": 5.32, "hydrostatic_bulk_modulus_GPa": 102, "bulk_modulus_bounds_GPa": [102, 114], "shear_modulus_bounds_GPa": [51.8, 53.6], "universal_anisotropy_index": 0.28, "bulk_over_shear_modulus": 2.05, "young_moduli_along_x_y_z_GPa": [163, 163, 111], "linear_compressibilities_along_x_y_z_per_TPa": [2.01, 2.01, 5.76], "longitudinal_sound_speed_km_per_s": 5.79, "transverse_sound_speed_km_per_s": 3.15, "mean_sound_speed_km_per_s": 3.51, "debye_temperature_K": 435, "minimum_lattice_thermal_conductivity_W_per_m_K": 1.2}, "structure": {"cell": {"a": 5.655, "c": 15.022}, "sites": [["Ca", "2a", 0, 0, 0.25], ["Ca", "2b", 0, 0, 0], ["Ca", "4f", "1/3", "2/3", 0.1424], ["Ta", "4f", "1/3", "2/3", 0.6499], ["O", "6h", 0.428, 0.0329, 0.25], ["O", "12i", 0.057, 0.3437, 0.598]], "relaxed_in": "r²SCAN", "starting_structure": "a calculated one from the Alexandria database"}, "ground_state": {"method": "r²SCAN", "program": "dft", "energy_above_hull_meV_per_atom": 34, "magnetic_order": "none"}, "notes_on_the_results": {"notes": ["The remaining notes are on the crystal's structure and ground state.", "The crystal's relaxation began in space group P-3 with 30 atoms in the primitive cell, and ended within 0.03 Å of the higher symmetry of space group P6_3/m.", "The crystal lies 34 meV per atom above another structure of this formula, one from the Materials Project in space group P2_1/c."]}, "run_times": {"this_property": ["r²SCAN relaxation in a fixed cell for the elastic constants, 5 runs (30 atoms, 50 k-points): from 8 s (1 step) to 43 s (8 steps) on 16 vCPUs (AMD EPYC), summing to 2.5 min."]}}